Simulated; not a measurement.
{"formula": "NdCu9Sn4", "space_group": "I4/mcm", "property": "electric field gradients and quadrupole couplings", "method": {"name": "r²SCAN", "program": "our DFT code", "known_error": "In our tests on 74 crystals, 83 quadrupole couplings of various elements lay typically 10% from the measured ones, and within 25% four times in five, though small ones can be far off."}, "notes": ["The gradients are for atoms at rest. Vzz is the tensor's principal value of largest size. A coupling is the size of eQVzz/h, for the isotope's tabulated quadrupole moment Q (Stone, IAEA, INDC(NDS)-0833, 2021). A site's number counts its element's sites in the structure's order.", "Spin–orbit coupling is left out, which can move the gradients at and beside Sn. In our tests it moved some heavy elements' by next to nothing, and Bi's in Bi₂Se₃ by over half.", "In our tests on five metals of lanthanides with 4f in the core, each relaxed in both codes, our DFT code's and VASP's gradients at atoms other than the lanthanide and Pt differed by up to a quarter, and small ones and their asymmetries by more.", "Any hyperfine field from the 4f moments of Nd is left out.", "The remaining notes are on the crystal's structure and ground state.", "Nd is calculated as trivalent, with its 4f electrons held in the core, so their moment and levels are left out. Its PAW file is pslibrary's, regenerated with an added f projector that was set by agreement with VASP.", "The ground state's values with spin–orbit coupling are our DFT code's without it, plus the changes that VASP finds in r²SCAN, since our DFT code can't add it with our PAW files that hold 4f electrons in the core."], "caution": "Some of these results are doubtful; see the notes after them.", "values": {"sites": {"Nd": {"Vzz_1e21_V_per_m2": null}, "Cu1": {"Vzz_1e21_V_per_m2": 3.79, "asymmetry": 0.68, "Vzz_axis": "at right angles to c", "isotope": "63Cu", "quadrupole_coupling_size_MHz": 20.2, "highest_NQR_line_MHz": 10.8}, "Cu2": {"Vzz_1e21_V_per_m2": -3.16, "asymmetry": 0.09, "Vzz_axis": "at right angles to c", "isotope": "63Cu", "quadrupole_coupling_size_MHz": 16.8, "highest_NQR_line_MHz": 8.4}, "Cu3": {"Vzz_1e21_V_per_m2": -1.4, "asymmetry": 0.0, "Vzz_axis": "at 60° to its shortest bond (to Cu)", "isotope": "63Cu", "quadrupole_coupling_size_MHz": 7.45, "highest_NQR_line_MHz": 3.73}, "Sn": {"Vzz_1e21_V_per_m2": 11.2, "asymmetry": 0.47}}}, "structure": {"cell": {"a": 8.564, "c": 12.318}, "sites": [["Nd", "4a", 0, 0, 0.25], ["Cu", "4d", 0, 0.5, 0], ["Cu", "16k", 0.0549, 0.2006, 0], ["Cu", "16l", 0.1082, 0.6082, 0.3265], ["Sn", "16l", 0.1854, 0.6854, 0.1269]], "relaxed_in": "r²SCAN", "starting_structure": "a calculated one from the Materials Project"}, "ground_state": {"method": "r²SCAN", "program": "our DFT code", "energy_above_hull_meV_per_atom": 0, "magnetic_order_without_4f_moments": "none"}, "notes_on_the_results": {"notes": ["In 10²¹ V/m², Vzz comes out as −1.46 (asymmetry 0.00) at Nd. That isn't given as a value, since the 4f electrons are frozen as a round shell, which leaves out their own gradient.", "By Löwdin's projections, Cu1's d orbitals hold 9.79 electrons, and dxy + dx²−y² − (dxz + dyz)/2 − dz² is +0.03, with z along the axis of Vzz; Cu2's d orbitals hold 9.77 electrons, and dxy + dx²−y² − (dxz + dyz)/2 − dz² is −0.05, with z along the axis of Vzz; Cu3's d orbitals hold 9.77 electrons, and dxy + dx²−y² − (dxz + dyz)/2 − dz² is 0.00, with z along the axis of Vzz. These counts move charge from anions to cations, so they compare only between sites with like neighbours, and to about 0.03 electron. A positive imbalance makes Vzz more positive, but uneven p orbitals, which aren't counted, often outweigh it.", "At Sn, a coarser mesh of k-points may change the gradient by up to a quarter, or by 0.04 × 10²¹ V/m² where it is small."]}, "run_times": {"this_property": ["Our DFT code, r²SCAN single point with electric field gradients, 2 runs (28 atoms): 23 s (5×5×5 k-mesh) and 39 s (6×6×6 k-mesh) on 16 vCPUs (Intel Xeon).", "Our DFT code, r²SCAN single point (28 atoms, 200 k-points): 87 s on 16 vCPUs (Intel Xeon).", "Together these used 40 vCPU-minutes."]}}